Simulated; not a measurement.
{"formula": "LiTbTe2", "space_group": "P-3m1", "property": "band gap", "method": {"name": "HSE06, without phonons or spin–orbit coupling, but for the values that name the coupling", "program": "our DFT code", "known_error": "In our tests on six semiconductors with 4f electrons in the core, HSE06's gap was narrower than the measured one, mostly an edge of absorption, by 0.35 eV on average and by up to 0.6."}, "notes": ["Real 4f levels can lie within the gap, and absorb light below it.", "The remaining notes are on the crystal's structure and ground state.", "Tb is calculated as trivalent, with its 4f electrons held in the core, so their moment and levels are left out. Its PAW file is pslibrary's, regenerated with an added f projector that was set by agreement with VASP.", "The ground state's values with spin–orbit coupling are our DFT code's without it, plus the changes that VASP finds in r²SCAN, since our DFT code can't add it with our PAW files that hold 4f electrons in the core."], "caution": "The crystal's structure or ground state is in some doubt; see the notes after the results.", "values": {"band_gap_eV": 1.46, "gap_type": "indirect", "valence_top_at": "Γ", "conduction_bottom_at": "L", "least_direct_gap_eV": 2.3, "least_direct_gap_at": "L", "band_gap_with_spin_orbit_eV": 1.15, "least_direct_gap_with_spin_orbit_eV": 2.08}, "structure": {"cell": {"a": 4.287, "c": 7.123}, "sites": [["Li", "1a", 0, 0, 0], ["Tb", "1b", 0, 0, 0.5], ["Te", "2d", "1/3", "2/3", 0.2428]], "relaxed_in": "r²SCAN+rVV10", "starting_structure": "a calculated one from the Alexandria database"}, "ground_state": {"method": "r²SCAN+rVV10", "program": "our DFT code", "energy_above_hull_meV_per_atom": 0, "band_gap_eV": 1.14, "band_gap_with_spin_orbit_eV": 0.83, "magnetic_order_without_4f_moments": "none"}, "notes_on_the_results": {"notes": ["The gap with spin–orbit coupling is HSE06's, less the 0.31 eV that the coupling takes from the gap in VASP's r²SCAN on this structure. That is only an estimate, and may be too wide, since VASP's band edges weren't searched for. The least direct gap with it is estimated in the same way. The coupling can't be added in our DFT code, since our PAW files with 4f electrons in the core are only scalar-relativistic.", "The remaining notes are on the crystal's structure and ground state.", "The ground state's band edges weren't searched for again with spin–orbit coupling, so its gap with that may be too wide."]}, "run_times": {"this_property": ["Our DFT code, HSE06 single point with band energies (4 atoms, 196 k-points, bands at 2 k-points): 55 s on 16 vCPUs (Intel Xeon)."]}}